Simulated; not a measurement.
{"formula": "YbPtO3", "space_group": "Cmcm", "property": "plasma frequency and Fermi velocity", "method": {"name": "r²SCAN", "program": "The DFT code and BoltzTraP2 26.3.1", "known_error": "In our tests on 28 metals, its plasma frequencies missed the measured ones by 13% in the median and were mostly too high, most of all in the magnets Fe and FeSn, at 1.7 and 2.6 times the measured."}, "notes": ["BoltzTraP2 interpolated the bands from 400 irreducible k-points. The sums over the Fermi surface are at 300 K, without spin–orbit coupling. The plasma frequency is Drude's, unscreened. All electrons are taken to have one mean free path λ, which isn't calculated. Correlations that make electrons heavier are left out.", "These are the figures of the magnetic order that is given, and can change much with that order.", "The remaining notes are on the crystal's structure and ground state.", "r²SCAN binds trivalent Yb too weakly, by about 0.6 eV for each Yb atom beyond its usual error, and divalent YbCl₂ by 0.4, in our tests against measurement. It also puts Yb's filled 4f levels too high, which narrows the gap of a compound of divalent Yb or closes it.", "r²SCAN can give a metal moments that are too large, or that the real one lacks, and can choose the wrong order."], "caution": "The crystal's structure or ground state is in some doubt; see the notes after the results.", "values": {"plasma_frequency_eV": 0.81, "rms_fermi_velocity_1e5_m_per_s": 0.42, "resistivity_times_mean_free_path_1e-16_ohm_m2": 52.5, "lowest_plasma_frequency_eV": 0.2, "highest_plasma_frequency_eV": 1.31, "resistivity_times_mean_free_path_along_best_axis_1e-16_ohm_m2": 26.5, "resistivity_times_mean_free_path_along_worst_axis_1e-16_ohm_m2": 273}, "structure": {"cell": {"a": 3.304, "b": 9.773, "c": 7.182}, "sites": [["Yb", "4c", 0, 0.2493, 0.25], ["Pt", "4a", 0, 0, 0], ["O", "4c", 0, 0.9081, 0.25], ["O", "8f", 0, 0.3658, 0.5471]], "relaxed_in": "r²SCAN", "starting_structure": "a calculated one from the Alexandria database"}, "ground_state": {"method": "r²SCAN", "program": "dft", "energy_above_hull_meV_per_atom": 250, "magnetic_order": "antiferromagnetic"}, "notes_on_the_results": {"notes": ["The plasma frequency is 1.31 eV along a, 0.44 along c and 0.20 along b, with a root mean square of 0.81. On their own k-mesh, these sums have 1.61 states per eV and atom at the Fermi level.", "The resistivity times λ is 26.5 × 10⁻¹⁶ Ω m² along a, 63.6 along c and 273 along b, with a harmonic mean of 52.5.", "The remaining notes are on the crystal's structure and ground state.", "Another structure of this formula, one built by analogy with a form of YbNiO₃, in space group Pnma, lies 22 meV per atom below the crystal.", "With an open 4f shell on Yb, the crystal may really have a gap: in our tests r²SCAN left none in NaYbS₂, to which HSE06 gave 2.2 eV."]}, "run_times": {"this_property": ["r²SCAN single point with band energies, 5 runs (20 atoms, 400 k-points, spin-polarised): from 29 s (bands at 72 k-points) to 75 s (bands at 320 k-points) on 16 vCPUs, summing to 4.1 min.", "BoltzTraP2, band interpolation and Boltzmann transport, 3 runs (20 atoms, 12 bands): from 3 s (72 irreducible k-points) to 4 s (400 irreducible k-points) on 4 vCPUs (Intel Xeon), summing to 10 s.", "Together these used 67 vCPU-minutes."]}}